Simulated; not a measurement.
{"formula": "Sr2CaTeO6", "space_group": "Fm-3m", "property": "effective masses", "method": {"name": "r²SCAN without spin–orbit coupling or phonons, as the bare bands' conductivity masses, averaged over each edge's carriers at 300 K", "program": "The DFT code and BoltzTraP2 26.3.1", "known_error": "In our tests against HSE06 with spin–orbit coupling, r²SCAN's mean masses were 8% off for the electrons of 12 semiconductors and 13% off for the holes of nine, which were mostly too light."}, "notes": ["The distance to the next band is the least at one k-point, among the states within 0.1 eV of the edge.", "The remaining notes are on the crystal's structure and ground state.", "The gap in r²SCAN is typically 20 to 30% too narrow, by our tests."], "structure": {"cell": {"a": 8.251}, "sites": [["Sr", "8c", 0.25, 0.25, 0.25], ["Ca", "4a", 0, 0, 0], ["Te", "4b", 0.5, 0.5, 0.5], ["O", "24e", 0.2684, 0, 0]], "relaxed_in": "r²SCAN", "starting_structure": "a calculated one from the Open Quantum Materials Database"}, "values": {"electron_mass_mₑ": 0.44, "electron_density_of_states_mass_mₑ": 0.43, "effective_density_of_conduction_states_at_300_K_per_cm3": 7.2e+18, "conduction_bottom_at": "Γ", "distance_to_the_next_conduction_band_eV": 1.37, "hole_mass_mₑ": 2.3, "hole_density_of_states_mass_mₑ": 6.6, "effective_density_of_valence_states_at_300_K_per_cm3": 4.2e+20, "valence_top_at": "Γ", "distance_to_the_next_valence_band_eV": 0.0}, "ground_state": {"method": "r²SCAN", "program": "dft", "energy_above_hull_meV_per_atom": 45, "magnetic_order": "none"}, "notes_on_the_results": {"notes": ["Three bands meet at the valence top, to within 5 meV.", "The remaining notes are on the crystal's structure and ground state.", "The crystal lies 45 meV per atom above another structure of this formula, a measured one (COD 1536761) in space group P2_1/c."]}, "run_times": {"this_property": ["r²SCAN single point with band energies, 4 runs (10 atoms, 4×4×4 k-mesh): from 5 s (bands at 10 k-points) to 16 s (bands at 108 k-points) on 4 vCPUs, summing to 37 s.", "r²SCAN single point with band energies, 2 runs (10 atoms, 4×4×4 k-mesh, bands at 320 k-points): 9 s each on 16 vCPUs (AMD EPYC).", "BoltzTraP2, band interpolation and Boltzmann transport (10 atoms, 4 bands, 246 irreducible k-points): 9 s on 4 vCPUs (AMD EPYC).", "Together these used 7.9 vCPU-minutes."]}}